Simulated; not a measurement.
{"formula": "C19H19FeN", "space_group": "P2_1", "property": "band gap", "method": {"name": "HSE06, without phonons or spin–orbit coupling, but for the values that name the coupling", "program": "dft", "known_error": "In our tests on crystals of molecules or rare-gas atoms, HSE06's gap was 2 to 4.6 eV narrower than our G₀W₀'s and 3.8 narrower than one measured band gap, though 0.3 above one edge of absorption."}, "notes": ["If this gap lies between the filled and the empty d levels of Fe, HSE06 may overstate it, since in pyrite it sets such levels over 1 eV farther apart than GW does (Zhang and Jiang, 2021, Front. Chem. 9, 747972).", "Coordinates of k are in the reciprocal axes of the conventional cell."], "values": {"band_gap_eV": 4.47, "gap_type": "indirect", "valence_top_at": "Γ", "conduction_bottom_at": "zone-boundary point k = (0.5, 0, 0)", "least_direct_gap_eV": 4.51, "least_direct_gap_at": "zone-boundary point k = (0.5, 0, 0)", "band_gap_with_spin_orbit_eV": 4.46}, "structure": {"cell": {"a": 5.751, "b": 7.304, "c": 17.127, "beta": 92.87}, "sites": [["N", "2a", 0.0747, 0.0025, 0.2038], ["H", "2a", -0.0086, 0.4395, 0.543], ["H", "2a", 0.0054, 0.8094, 0.8842], ["H", "2a", 0.0915, 0.2778, 0.853], ["H", "2a", 0.129, 0.254, 0.9839], ["H", "2a", 0.1498, 0.2645, 0.3396], ["H", "2a", 0.1081, 1.0116, 0.5849], ["H", "2a", 0.1726, 0.6618, 0.2541], ["H", "2a", 0.2483, 0.5718, 0.1627], ["H", "2a", 0.2463, 0.6792, 0.4619], ["H", "2a", 0.2836, 0.4788, 0.8027], ["H", "2a", 0.2715, 0.2985, 0.6588], ["H", "2a", 0.3046, 0.9513, 0.3493], ["H", "2a", 0.3215, 0.1861, 0.4723], ["H", "2a", 0.38, 0.97, 0.8668], ["H", "2a", 0.4174, 0.7502, 0.2072], ["H", "2a", 0.387, 0.5808, 0.0162], ["H", "2a", 0.4726, 0.0298, 0.1153], ["H", "2a", 0.4378, 0.2446, 0.2377], ["H", "2a", 0.4561, 0.5022, 0.352], ["Fe", "2a", 0.3052, 0.6703, 0.6255], ["C", "2a", 0.0311, 0.7973, 0.6733], ["C", "2a", 0.034, 0.8252, 0.0091], ["C", "2a", 0.0836, 0.8379, 0.1555], ["C", "2a", 0.1104, 0.8565, 0.9345], ["C", "2a", 0.129, 0.5541, 0.7802], ["C", "2a", 0.1655, 0.8832, 0.0751], ["C", "2a", 0.1675, 0.9269, 0.6335], ["C", "2a", 0.1739, 0.4699, 0.5538], ["C", "2a", 0.18, 0.7107, 0.7319], ["C", "2a", 0.2408, 0.6967, 0.1975], ["C", "2a", 0.308, 0.5964, 0.5109], ["C", "2a", 0.3204, 0.9461, 0.925], ["C", "2a", 0.3228, 0.3943, 0.6147], ["C", "2a", 0.3729, 0.9774, 0.0648], ["C", "2a", 0.3997, 0.9219, 0.6671], ["C", "2a", 0.4095, 0.7878, 0.7275], ["C", "2a", 0.4512, 0.0077, 0.9904], ["C", "2a", 0.4518, 0.9742, 0.3901], ["C", "2a", 0.4611, 0.0991, 0.4544]], "relaxed_in": "r²SCAN+rVV10", "starting_structure": "a measured one from the Crystallography Open Database"}, "ground_state": {"method": "r²SCAN+rVV10", "program": "dft", "energy_above_hull_meV_per_atom": 175, "band_gap_eV": 2.88, "magnetic_order": "none"}, "notes_on_the_results": {"notes": ["The gap with spin–orbit coupling is HSE06's, less the 0.01 eV that the coupling takes from the gap in r²SCAN on this structure.", "The remaining notes are on the crystal's structure and ground state.", "Its volume ends 7% smaller than in the measured structure from which it began. The calculation leaves out thermal and zero-point expansion."]}, "run_times": {"this_property": ["HSE06 single point with band energies (80 atoms, 18 k-points, bands at 6 k-points): 65 s on 32 vCPUs (Intel Xeon).", "r²SCAN single point, 2 runs (80 atoms): 20 s (12 k-points) and 22 s (60 k-points) on 16 vCPUs.", "r²SCAN single point with band energies, 3 runs (80 atoms, 12 k-points): from 18 s (bands at 11 k-points) to 56 s (bands at 57 k-points) on 16 vCPUs, summing to 1.9 min.", "r²SCAN+SOC single point with band energies (80 atoms, 12 k-points, with a search for the band edges over many further k-points): 3.3 min on 16 vCPUs (AMD EPYC).", "Together these used 2.1 vCPU-hours.", "Of these, the runs added for a study of the band edges with spin–orbit coupling (methods run: r²SCAN, r²SCAN+SOC) used 93 vCPU-minutes.", "A calculation may also rest on runs that weren't added for it."]}}